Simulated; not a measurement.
{"series": "recombinative desorption, as the reaction changes (crystal: InAs; face: (110); cover of the other sites: none; site: two bonded surface atoms)", "what_changes": "the reaction", "about": "These values are gathered from the members' own records, and the series may have further members that aren't given here. A pair of members is compared in the methods that have both. The methods disagree on it if two put it in opposite orders, each by more than any stated margin, and it's otherwise too close to tell if one is within that margin. Signs are counted likewise. A percentage is null where the mean size is within the margin. Agreement between methods doesn't show that they're right.", "quantities": [{"quantity": "the barrier from the lowest earlier minimum on the surface to the saddle, in eV", "methods_and_checks": ["Plane-wave PAW DFT on slabs in the DFT code, with no zero-point terms. A learned potential proposed the structures, r²SCAN+rVV10 converged them, and any other method is a single point on those. This sort of step missed our check against measurements. Against 6 measured barriers to the desorption of H₂ from Si, Ge and diamond, and of HCl and HBr from Ge, with zero-point terms added and the lowest of our mechanisms for each, r²SCAN+rVV10 was off by 0.33 eV on average (15% of their mean size), and too high in 4. On the same structures the error was 0.34 eV (15%) in HSE06-D3(BJ), 0.43 eV (19%) in rev-vdW-DF2, 0.49 eV (21%) in RPBE. Of 8 differences over 0.3 eV between those cases, r²SCAN+rVV10 had the right sign in 8, and was off by 0.63 eV (39%) on average. Most of the references rest on desorption peaks with an assumed prefactor, and are uncertain by about 15%. The largest misses, on diamond, are each for one mechanism. RPBE has no dispersion term, so can put a state that dispersion binds, as it does a large adsorbed molecule, far too high. The methods' agreement is therefore also counted without it."], "members": [{"member": "CH₃* + H* → CH₄(g), at two bonded surface atoms (In–CH₃ and As–H)", "r²SCAN+rVV10": 1.5, "HSE06-D3(BJ)": 1.6, "rev-vdW-DF2": 1.42, "RPBE": 1.46, "ωB97M-V": 1.8}, {"member": "Cl* + H* → HCl(g), at two bonded surface atoms (In–Cl and As–H)", "r²SCAN+rVV10": 1.21, "HSE06-D3(BJ)": 1.29, "rev-vdW-DF2": 1.15, "RPBE": 1.14, "ωB97M-V": 1.52}, {"member": "C₂H₅* + H* → C₂H₆(g), at two bonded surface atoms (In–C₂H₅ and As–H)", "r²SCAN+rVV10": 1.42, "HSE06-D3(BJ)": 1.51, "rev-vdW-DF2": 1.35, "RPBE": 1.42, "ωB97M-V": 1.71}, {"member": "H* + H* → H₂(g), at two bonded surface atoms (In–H and As–H)", "r²SCAN+rVV10": 1.34, "HSE06-D3(BJ)": 1.43, "rev-vdW-DF2": 1.24, "RPBE": 1.24, "ωB97M-V": 1.66}], "agreement": {"margin": 0.03, "all methods but RPBE": {"on_each_member's_sign": {"agree": 4, "disagree": 0}, "on_each_pair's_order": {"agree": 6, "disagree": 0}}, "all methods": {"on_each_member's_sign": {"agree": 4, "disagree": 0}, "on_each_pair's_order": {"agree": 6, "disagree": 0}}, "HSE06-D3(BJ) against r²SCAN+rVV10": {"on_each_member's_sign": {"agree": 4, "disagree": 0}, "on_each_pair's_order": {"agree": 6, "disagree": 0}, "mean_difference": 0.09, "mean_absolute_difference_as_percent_of_the_mean_size": 6.6, "mean_absolute_difference_in_changes_between_members_as_percent_of_their_mean_size": 6.3}, "rev-vdW-DF2 against r²SCAN+rVV10": {"on_each_member's_sign": {"agree": 4, "disagree": 0}, "on_each_pair's_order": {"agree": 6, "disagree": 0}, "mean_difference": -0.0775, "mean_absolute_difference_as_percent_of_the_mean_size": 5.7, "mean_absolute_difference_in_changes_between_members_as_percent_of_their_mean_size": 13.7}, "ωB97M-V against r²SCAN+rVV10": {"on_each_member's_sign": {"agree": 4, "disagree": 0}, "on_each_pair's_order": {"agree": 6, "disagree": 0}, "mean_difference": 0.305, "mean_absolute_difference_as_percent_of_the_mean_size": 22.3, "mean_absolute_difference_in_changes_between_members_as_percent_of_their_mean_size": 10.5}, "RPBE against r²SCAN+rVV10": {"on_each_member's_sign": {"agree": 4, "disagree": 0}, "on_each_pair's_order": {"agree": 6, "disagree": 0}, "mean_difference": -0.0525, "mean_absolute_difference_as_percent_of_the_mean_size": 3.8, "mean_absolute_difference_in_changes_between_members_as_percent_of_their_mean_size": 34.7}}}, {"quantity": "the largest rise on the whole way from the reactants to the products, any desorption included, in eV", "methods_and_checks": ["Plane-wave PAW DFT on slabs in the DFT code, with no zero-point terms. A learned potential proposed the structures, r²SCAN+rVV10 converged them, and any other method is a single point on those. This sort of step missed our check against measurements. Against 6 measured barriers to the desorption of H₂ from Si, Ge and diamond, and of HCl and HBr from Ge, with zero-point terms added and the lowest of our mechanisms for each, r²SCAN+rVV10 was off by 0.33 eV on average (15% of their mean size), and too high in 4. On the same structures the error was 0.34 eV (15%) in HSE06-D3(BJ), 0.43 eV (19%) in rev-vdW-DF2, 0.49 eV (21%) in RPBE. Of 8 differences over 0.3 eV between those cases, r²SCAN+rVV10 had the right sign in 8, and was off by 0.63 eV (39%) on average. Most of the references rest on desorption peaks with an assumed prefactor, and are uncertain by about 15%. The largest misses, on diamond, are each for one mechanism. RPBE has no dispersion term, so can put a state that dispersion binds, as it does a large adsorbed molecule, far too high. The methods' agreement is therefore also counted without it."], "members": [{"member": "CH₃* + H* → CH₄(g), at two bonded surface atoms (In–CH₃ and As–H)", "r²SCAN+rVV10": 1.5, "HSE06-D3(BJ)": 1.6, "rev-vdW-DF2": 1.42, "RPBE": 1.46, "ωB97M-V": 1.8}, {"member": "Cl* + H* → HCl(g), at two bonded surface atoms (In–Cl and As–H)", "r²SCAN+rVV10": 1.21, "HSE06-D3(BJ)": 1.29, "rev-vdW-DF2": 1.15, "RPBE": 1.14, "ωB97M-V": 1.52}, {"member": "C₂H₅* + H* → C₂H₆(g), at two bonded surface atoms (In–C₂H₅ and As–H)", "r²SCAN+rVV10": 1.42, "HSE06-D3(BJ)": 1.51, "rev-vdW-DF2": 1.35, "RPBE": 1.42, "ωB97M-V": 1.71}, {"member": "H* + H* → H₂(g), at two bonded surface atoms (In–H and As–H)", "r²SCAN+rVV10": 1.34, "HSE06-D3(BJ)": 1.43, "rev-vdW-DF2": 1.24, "RPBE": 1.24, "ωB97M-V": 1.66}], "agreement": {"margin": 0.03, "all methods but RPBE": {"on_each_member's_sign": {"agree": 4, "disagree": 0}, "on_each_pair's_order": {"agree": 6, "disagree": 0}}, "all methods": {"on_each_member's_sign": {"agree": 4, "disagree": 0}, "on_each_pair's_order": {"agree": 6, "disagree": 0}}, "HSE06-D3(BJ) against r²SCAN+rVV10": {"on_each_member's_sign": {"agree": 4, "disagree": 0}, "on_each_pair's_order": {"agree": 6, "disagree": 0}, "mean_difference": 0.09, "mean_absolute_difference_as_percent_of_the_mean_size": 6.6, "mean_absolute_difference_in_changes_between_members_as_percent_of_their_mean_size": 6.3}, "rev-vdW-DF2 against r²SCAN+rVV10": {"on_each_member's_sign": {"agree": 4, "disagree": 0}, "on_each_pair's_order": {"agree": 6, "disagree": 0}, "mean_difference": -0.0775, "mean_absolute_difference_as_percent_of_the_mean_size": 5.7, "mean_absolute_difference_in_changes_between_members_as_percent_of_their_mean_size": 13.7}, "ωB97M-V against r²SCAN+rVV10": {"on_each_member's_sign": {"agree": 4, "disagree": 0}, "on_each_pair's_order": {"agree": 6, "disagree": 0}, "mean_difference": 0.305, "mean_absolute_difference_as_percent_of_the_mean_size": 22.3, "mean_absolute_difference_in_changes_between_members_as_percent_of_their_mean_size": 10.5}, "RPBE against r²SCAN+rVV10": {"on_each_member's_sign": {"agree": 4, "disagree": 0}, "on_each_pair's_order": {"agree": 6, "disagree": 0}, "mean_difference": -0.0525, "mean_absolute_difference_as_percent_of_the_mean_size": 3.8, "mean_absolute_difference_in_changes_between_members_as_percent_of_their_mean_size": 34.7}}}, {"quantity": "the reaction energy, in eV", "methods_and_checks": ["Plane-wave PAW DFT on slabs in the DFT code, with no zero-point terms. A learned potential proposed the structures, r²SCAN+rVV10 converged them, and any other method is a single point on those. This sort of step missed our check against measurements. Against 6 measured barriers to the desorption of H₂ from Si, Ge and diamond, and of HCl and HBr from Ge, with zero-point terms added and the lowest of our mechanisms for each, r²SCAN+rVV10 was off by 0.33 eV on average (15% of their mean size), and too high in 4. On the same structures the error was 0.34 eV (15%) in HSE06-D3(BJ), 0.43 eV (19%) in rev-vdW-DF2, 0.49 eV (21%) in RPBE. Of 8 differences over 0.3 eV between those cases, r²SCAN+rVV10 had the right sign in 8, and was off by 0.63 eV (39%) on average. Most of the references rest on desorption peaks with an assumed prefactor, and are uncertain by about 15%. The largest misses, on diamond, are each for one mechanism. RPBE has no dispersion term, so can put a state that dispersion binds, as it does a large adsorbed molecule, far too high. The methods' agreement is therefore also counted without it."], "members": [{"member": "CH₃* + H* → CH₄(g), at two bonded surface atoms (In–CH₃ and As–H)", "r²SCAN+rVV10": -0.44, "HSE06-D3(BJ)": -0.37, "rev-vdW-DF2": -0.53, "RPBE": -0.88, "ωB97M-V": -0.34}, {"member": "Cl* + H* → HCl(g), at two bonded surface atoms (In–Cl and As–H)", "r²SCAN+rVV10": 1.22, "HSE06-D3(BJ)": 1.25, "rev-vdW-DF2": 1.03, "RPBE": 0.68, "ωB97M-V": 1.26}, {"member": "C₂H₅* + H* → C₂H₆(g), at two bonded surface atoms (In–C₂H₅ and As–H)", "r²SCAN+rVV10": -0.44, "HSE06-D3(BJ)": -0.38, "rev-vdW-DF2": -0.53, "RPBE": -0.96, "ωB97M-V": -0.37}, {"member": "H* + H* → H₂(g), at two bonded surface atoms (In–H and As–H)", "r²SCAN+rVV10": -0.07, "HSE06-D3(BJ)": 0.0, "rev-vdW-DF2": -0.21, "RPBE": -0.37, "ωB97M-V": 0.05}], "agreement": {"margin": 0.03, "all methods but RPBE": {"on_each_member's_sign": {"agree": 3, "disagree": 1}, "on_each_pair's_order": {"agree": 5, "disagree": 0, "too_close_to_tell": 1}}, "all methods": {"on_each_member's_sign": {"agree": 3, "disagree": 1}, "on_each_pair's_order": {"agree": 5, "disagree": 0, "too_close_to_tell": 1}}, "HSE06-D3(BJ) against r²SCAN+rVV10": {"on_each_member's_sign": {"agree": 3, "disagree": 0, "too_close_to_tell": 1}, "on_each_pair's_order": {"agree": 5, "disagree": 0, "too_close_to_tell": 1}, "mean_difference": 0.0575, "mean_absolute_difference_as_percent_of_the_mean_size": 10.6, "mean_absolute_difference_in_changes_between_members_as_percent_of_their_mean_size": 2.4}, "rev-vdW-DF2 against r²SCAN+rVV10": {"on_each_member's_sign": {"agree": 4, "disagree": 0}, "on_each_pair's_order": {"agree": 5, "disagree": 0, "too_close_to_tell": 1}, "mean_difference": -0.128, "mean_absolute_difference_as_percent_of_the_mean_size": 23.5, "mean_absolute_difference_in_changes_between_members_as_percent_of_their_mean_size": 6.5}, "ωB97M-V against r²SCAN+rVV10": {"on_each_member's_sign": {"agree": 3, "disagree": 1}, "on_each_pair's_order": {"agree": 5, "disagree": 0, "too_close_to_tell": 1}, "mean_difference": 0.0825, "mean_absolute_difference_as_percent_of_the_mean_size": 15.2, "mean_absolute_difference_in_changes_between_members_as_percent_of_their_mean_size": 5.0}, "RPBE against r²SCAN+rVV10": {"on_each_member's_sign": {"agree": 4, "disagree": 0}, "on_each_pair's_order": {"agree": 5, "disagree": 0, "too_close_to_tell": 1}, "mean_difference": -0.45, "mean_absolute_difference_as_percent_of_the_mean_size": 82.9, "mean_absolute_difference_in_changes_between_members_as_percent_of_their_mean_size": 15.0}}}]}